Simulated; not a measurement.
{"formula": "SrPdSn", "space_group": "Pnma", "property": "orbital make-up of the electronic states", "method": {"name": "r²SCAN, with Löwdin's projections of the states", "program": "our DFT code", "known_error": "In our tests on 61 crystals, our DFT code and VASP agreed within 0.05 eV on a centre and 1 point on a share nine times in ten, but another choice of orbitals often changes a share by 10 to 60% of itself, and typically moves a centre by 0.1 eV, or by 0.3 for an early metal's d and 0.7 for a metal's p."}, "notes": ["Our DFT code projects the states on free atoms' orbitals, made orthogonal by Löwdin's method, and our own script averages over energy, so counts and shares are approximate.", "A shell's centre is the mean energy of the middle 80% of its filled states, over all its element's atoms, and its marks are the means around their 10% and 90% points. Its count includes its share of the bonds, so a formally empty shell has one too.", "Energies are from the Fermi level, and states are counted down to −12 eV, or −17 for Sn 5s and Sn 5p. A shell may have gaps between its marks, so its centre is a mean and needn't be a level. Weight in a distant band can pull a mark far out, and the centre too.", "Densities of states are of both spins, and are converged to about 5%, except beside narrow peaks and in dips. Those at the Fermi level are averaged over about 0.1 eV, so beside a steep edge they take in its tail.", "The rest of the states lies in shells that aren't named, such as most elements' outer s, or in no orbital, as between the atoms. Most metals' empty p shells aren't projected on, so their neighbours' counts and shares take in part of that weight.", "The empty d shell of Sr is projected on for the shares, and not for the counts.", "The d shell of Sr is wide enough to take in part of the neighbours' states, so its weight at the Fermi level can be too high.", "These states are calculated without spin–orbit coupling, which would split Sn 5p."], "values": {"filled_shells": {"Pd 4d": {"electrons_per_atom": 9.5, "centre_eV": -3.03, "lower_mark_eV": -3.9, "upper_mark_eV": -2.0}, "Sn 5s": {"electrons_per_atom": 1.6, "centre_eV": -7.4, "lower_mark_eV": -8.6, "upper_mark_eV": -2.9}, "Sn 5p": {"electrons_per_atom": 3.2, "centre_eV": -2.33, "lower_mark_eV": -4.2, "upper_mark_eV": -0.4}}, "states_at_the_fermi_level_per_eV_per_atom": 0.38, "mean_states_per_eV_per_atom_in_ranges_from_the_fermi_level": {"−1.5 to 0 eV": 0.52, "−0.3 to 0 eV": 0.4, "0 to 0.3 eV": 0.48, "0 to 1.5 eV": 0.4}, "shares_at_the_fermi_level_percent": {"Sn 5p": 47, "Sr 4d": 25, "Pd 4d": 15, "Sn 5s": 3, "the rest": 10}, "states_at_the_fermi_level_per_eV_per_atom_of_its_element": {"Sr 4d": 0.29, "Pd 4d": 0.17, "Sn 5s": 0.034, "Sn 5p": 0.54}}, "structure": {"cell": {"a": 7.704, "b": 4.782, "c": 8.077}, "sites": [["Sr", "4c", 0.0229, 0.25, 0.1824], ["Pd", "4c", 0.301, 0.25, 0.8935], ["Sn", "4c", 0.1618, 0.25, 0.5749]], "relaxed_in": "r²SCAN", "starting_structure": "a calculated one from the Alexandria database"}, "ground_state": {"method": "r²SCAN", "program": "our DFT code", "energy_above_hull_meV_per_atom": 19, "magnetic_order": "none"}, "notes_on_the_results": {"notes": ["Within 1.5 eV of the Fermi level the density of states, per eV and atom and averaged over about 0.1 eV, is highest (0.76) at −0.80 eV. It stays above half of that from −1.43 to +0.83 eV. Within 1.5 eV of the Fermi level it is lowest (0.23) at the upper end of that range.", "The remaining notes are on the crystal's structure and ground state.", "The crystal lies 19 meV per atom above another structure of this formula, one from Alexandria in space group P2_1/c."]}, "run_times": {"this_property": ["Our DFT code, r²SCAN single point with density of states, 2 runs (12 atoms, 200 k-points, 1,008-point k-mesh for the density of states): 39 to 40 s each on 16 vCPUs (AMD EPYC).", "Of these, the runs added for the analysis of the shells (methods run: r²SCAN) used 11 vCPU-minutes.", "Of these, the runs added for the analysis of the Fermi level (methods run: r²SCAN) used 10 vCPU-minutes.", "A calculation may also rest on runs that weren't added for it."]}}